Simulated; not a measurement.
{"formula": "Ge7Si9", "space_group": "Pm", "property": "point defect", "of": {"defect": "N on Ge's site", "site": ["Ge", "1b", 0.3837, 0.5, 0.9964]}, "method": {"name": "DD-RSH-CAM supercell at one k-point, with the atoms held where r²SCAN left them after a search in PBEsol, and corrected for its size", "program": "VASP 6.6.1, with our DFT code for the band gap and the permittivities, and pydefect 0.10.1 for the correction", "known_error": "Seventeen donors' levels were 0.19 eV from measured ones on average, but the six deeper than 0.1 eV were 0.4 off and the worst 1.7."}, "notes": ["Charges from +1 to −3 were calculated, in a supercell of 96 atoms whose images lie 11.1 Å apart. There, at one mean-value k-point, away from Γ, VASP relaxed 17 defect structures with PBEsol, and then, with r²SCAN, the best at each charge that the defect held. A relaxation stops, often at its first step in the second functional, once it is predicted to gain under 4 meV more in the first or 8 meV in the second, and that gain is counted. One that runs out of steps may have up to 50 meV left. The size correction (after Kumagai and Oba) uses a static permittivity of 13.1. Of three sites it is on the one that is lowest at a charge of +1, by 0.14 and 0.29 eV in PBEsol. Its other charges were started only there, and on another site its levels may differ. Of the 14 sites that Ge has, only three were calculated.", "Only the nearest neighbours are listed, so longer bonds may be left out."], "caution": "Some of these results are doubtful; see the notes after them.", "values": {"host_band_gap_eV": 0.92, "stable_charges": [0, -1], "transition_levels": [{"charges": "0/-1", "above_valence_band_eV": 0.57, "below_conduction_band_eV": 0.35}]}, "structure": {"cell": {"a": 11.069, "b": 3.915, "c": 15.656, "beta": 90}, "sites": [["Ge", "1a", 0, 0, 0], ["Ge", "1a", 0.0033, 0, 0.4967], ["Ge", "1a", 0.0076, 0, 0.2487], ["Ge", "1a", 0.1261, 0, 0.6267], ["Ge", "1a", 0.1308, 0, 0.8733], ["Ge", "1a", 0.4998, 0, 0.4986], ["Ge", "1a", 0.6266, 0, 0.6267], ["Ge", "1a", 0.6306, 0, 0.3724], ["Ge", "1b", 0.253, 0.5, 0.1226], ["Ge", "1b", 0.2568, 0.5, 0.6262], ["Ge", "1b", 0.3813, 0.5, 0.2502], ["Ge", "1b", 0.3837, 0.5, 0.9964], ["Ge", "1b", 0.7574, 0.5, 0.625], ["Ge", "1b", 0.8768, 0.5, 0.2483], ["Si", "1a", 0.1286, 0, 0.1228], ["Si", "1a", 0.1329, 0, 0.3737], ["Si", "1a", 0.5038, 0, 0.7532], ["Si", "1a", 0.5066, 0, 0.2467], ["Si", "1a", 0.5094, 0, 0.9981], ["Si", "1a", 0.6292, 0, 0.123], ["Si", "1a", 0.6314, 0, 0.8745], ["Si", "1a", 1.0005, 0, 0.7511], ["Si", "1b", 0.2536, 0.5, 0.3751], ["Si", "1b", 0.2565, 0.5, 0.8725], ["Si", "1b", 0.3753, 0.5, 0.4983], ["Si", "1b", 0.3824, 0.5, 0.7516], ["Si", "1b", 0.751, 0.5, 0.1225], ["Si", "1b", 0.7534, 0.5, 0.874], ["Si", "1b", 0.7551, 0.5, 0.3749], ["Si", "1b", 0.8739, 0.5, 0.9989], ["Si", "1b", 0.8781, 0.5, 0.4972], ["Si", "1b", 0.8799, 0.5, 0.7521]], "relaxed_in": "r²SCAN", "starting_structure": "a calculated one from the Open Quantum Materials Database"}, "ground_state": {"method": "r²SCAN", "program": "our DFT code", "energy_above_hull_meV_per_atom": 9, "magnetic_order": "none"}, "notes_on_the_results": {"notes": ["Those differ slightly, which adds to the error of any difference between the runs, and can by itself fail a check.", "VASP then ran DD-RSH-CAM on three of the defect's structures and on the perfect cell, with the atoms held. Those are the states that were stable in r²SCAN or might become so, and the hybrid hasn't tested any other charge. The valence-band top is the perfect cell's highest level, moved by r²SCAN's step from its k-point to the true top, and the gap of 0.9 eV is DD-RSH-CAM's by our DFT code. DD-RSH-CAM's share of exact exchange falls from 100% at short range to 8% at long range, which is the inverse of the crystal's electronic permittivity, and is half way between at 0.4 Å.", "As the Fermi level rises through the gap, the defect's charge goes from 0 to −1. (0/−1) lies 0.57 eV above the valence-band top and 0.35 eV below the conduction-band bottom. No positive state was found to be stable in the gap (though the crossing (+1/0) lies only 0.01 eV inside the valence band).", "Counting from the valence-band top, the study from r²SCAN's energies, in HSE06's gap of 1.0 eV, has (0/−1) at 0.56 eV. That puts (0/−1) 0.43 eV below HSE06's conduction-band bottom.", "At a charge of 0, with one unpaired electron and 55% of the atoms' spin on one Ge, it has 3 Si at 1.86 Å, where Ge had 3 Si at 2.40 Å and 1 Ge at 2.45 Å (of which 1 Ge is now 3.08 Å away), and lies 0.6 Å off the site. At a charge of −1, it has 3 Si at 1.84 Å, where Ge had 3 Si at 2.40 Å and 1 Ge at 2.45 Å (of which 1 Ge is now 3.06 Å away), and lies 0.8 Å off the site.", "The remaining notes are on the crystal's structure and ground state.", "At its size, the gap in r²SCAN is typically 20 to 40% too narrow, by our tests, and can be under half the real one."]}, "run_times": {"this_property": ["Our DFT code, r²SCAN DFPT permittivity and Born charges with their ground state (32 atoms, 36 k-points, 144-point k-mesh for the field's response in a reduced basis): 18 min on 16 vCPUs (AMD EPYC).", "Our DFT code, r²SCAN DFPT permittivity and Born charges with their ground state (32 atoms, 162 k-points, 384-point k-mesh for the density and further k-points of its own for the field's response): 10 min on 32 vCPUs (Intel Xeon).", "Our DFT code, RPA@r²SCAN dielectric matrix at one q-point with its ground state (32 atoms, 2 k-points, 2,830 empty bands, 100 eV screening cutoff): 9.2 min on 16 vCPUs (Intel Xeon).", "Our DFT code, DD-RSH-CAM single point (32 atoms, 18 k-points): 4.2 min on 32 vCPUs (Intel Xeon).", "Our DFT code, DD-RSH-CAM's screened stand-in single point with band energies (32 atoms, 18 k-points, bands at 5 k-points): 6.3 min on 32 vCPUs (Intel Xeon).", "Our DFT code, r²SCAN single point (32 atoms, 12 k-points): 28 s on 4 vCPUs (Intel Xeon).", "Our DFT code, HSE06 single point with band energies (32 atoms, 18 k-points, bands at 5 k-points): 6.2 min on 32 vCPUs (Intel Xeon).", "Our DFT code, r²SCAN single point with band energies (32 atoms, 36 k-points, bands at 4 k-points): 14 s on 16 vCPUs (Intel Xeon).", "Our DFT code, r²SCAN DFPT Γ-point phonons, permittivity and Born charges with their ground state (32 atoms, 36 k-points, 144-point k-mesh for the field's response in a reduced basis): 2.4 h on 16 vCPUs (Intel Xeon).", "pydefect, finite-size charge corrections, 20 runs: 2 s each on 4 vCPUs (AMD EPYC), summing to 40 s.", "Its runs, timed or not, include those on the perfect crystal, and the semilocal search for the defect's structures."]}}